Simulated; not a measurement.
{"formula": "CaAg2(CO3)2", "space_group": "P-3", "property": "refractive index and optical absorption", "method": {"name": "r²SCAN+rVV10 by independent particles, moved to HSE06's gap, without excitons, local fields, phonons or spin–orbit coupling", "program": "dft", "known_error": "In our tests on 54 crystals with direct gaps over 1.2 eV, it missed the refractive index measured below the gap by 3% on average, while Abbe numbers were about a quarter too high, and absorption near the edge was often only half the measured."}, "notes": ["Local fields, which are strong in a molecule or a molecular ion, would lower the index most along its bonds, and can halve the birefringence, though they hardly changed a carbonate's.", "The onsets share the error of HSE06's gap. In our tests on 80 compounds of Cu or Ag, HSE06 missed the measured gap by 0.35 eV on average, and was usually too narrow.", "The remaining notes are on the crystal's structure and ground state.", "r²SCAN+rVV10 puts Cu's and Ag's filled d levels too high, so such a compound's gap is typically 0.8 to 1.5 eV too narrow, and can close."], "values": {"refractive_index_at_long_wavelengths": 1.74, "electronic_permittivity": 3.04, "refractive_index_at_589_nm": 1.77, "refractive_index_at_589_nm_by_polarisation": {"across c": 1.81, "along c": 1.68}, "birefringence_at_long_wavelengths": 0.115, "birefringence_at_589_nm": 0.121, "abbe_number": 47, "onset_of_direct_absorption_at_1_per_μm_eV": 4.83, "onset_above_band_gap_eV": 0.89, "onset_of_direct_absorption_at_10_per_μm_eV": 6.6, "direct_absorption_at_589_nm_per_μm": 0, "efficiency_of_an_ideal_solar_cell_0.5_μm_thick_by_direct_absorption_percent": 0.0}, "structure": {"cell": {"a": 5.319, "c": 5.811}, "sites": [["Ag", "2d", "1/3", "2/3", 0.2888], ["Ca", "1a", 0, 0, 0], ["C", "2d", "1/3", "2/3", 0.7694], ["O", "6g", 0.1242, 0.4014, 0.7686]], "relaxed_in": "r²SCAN+rVV10", "starting_structure": "a calculated one from the Alexandria database"}, "ground_state": {"method": "r²SCAN+rVV10", "program": "dft", "energy_above_hull_meV_per_atom": 72, "magnetic_order": "none"}, "notes_on_the_results": {"notes": ["Every transition is moved up by 1.44 eV, which makes the least direct gap 4.82 eV, as in HSE06. The band gap in HSE06 is 3.94 eV, and without phonons nothing is absorbed between the two.", "The transition across r²SCAN+rVV10's least direct gap, at Γ, is weak: its Kane energy 2|p|²/m is 0.54 eV, as a mean over polarisations (0.81 across c and 0.00 along c). That is summed over the 2 transitions within about 0.03 eV of the lowest. The first transition at that point whose mean Kane energy is 1 eV or more lies 2.42 eV higher.", "Some polarisation reaches 1 per μm at 4.82 eV, and at 5.29 eV all of them do, a spread of 0.47 eV. By axis, it is first reached at 4.82 eV across c and 5.29 eV along c.", "Up to 12 eV, the mean ε₂, smoothed by 0.1 eV, has peaks of 3.9 at 8.2 eV and 4.1 at 9.7 eV."]}, "run_times": {"this_property": ["HSE06 single point with band energies (11 atoms, 81 k-points, bands at 2 k-points): 17 s on 16 vCPUs (AMD EPYC).", "r²SCAN+rVV10 single point with independent-particle optics (11 atoms, 135 k-points, 83 bands, k·p interpolation between the k-points): 35 s on 4 vCPUs (AMD EPYC).", "r²SCAN+rVV10 single point with independent-particle optics (11 atoms, 135 k-points, 1 k-point for the optics, 23 empty bands): 16 s on 4 vCPUs (AMD EPYC).", "Together these used 7.9 vCPU-minutes."]}}